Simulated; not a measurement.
{"formula": "La3CuSn2", "space_group": "Pnma", "property": "Mössbauer parameters", "of": {"nucleus": "119Sn"}, "method": {"name": "r²SCAN", "program": "dft", "known_error": "In our tests its isomer shifts missed 27 measured ones by 0.12 mm/s on average, and its splittings were typically a quarter off, and too large for tin(II)."}, "notes": ["The parameters are for atoms at rest. Velocities are for the γ ray of 23.87 keV. The splitting has the sign of eQVzz, for the excited level's tabulated quadrupole moment Q of −132 mb (Stone, IAEA, INDC(NDS)-0833, 2021). A site's number counts its element's sites in the structure's order.", "The hyperfine field rests on the calculated magnetic order, leaves out its orbital and dipolar parts, and isn't given as a value. At Sb in Pd₂MnSb it was 15% too large (Phys. Rev. C 13, OSTI 7362589).", "The isomer shift is against CaSnO₃ or SnO₂, from the density at the nucleus by a straight line that is fitted to the measured shifts of 27 sites. How well it ranks similar crystals hasn't been tested.", "Spin–orbit coupling is left out, which can move the gradients at and beside Sn. In our tests it moved some heavy elements' by next to nothing, and Bi's in Bi₂Se₃ by over half.", "The gradients are those of the magnetic state, whose order, uneven filling of the orbitals or slight distortion can give a site a gradient or an asymmetry that the structure's symmetry forbids.", "The remaining notes are on the crystal's structure and ground state.", "r²SCAN can give a metal moments that are too large, or that the real one lacks, and can choose the wrong order."], "values": {"sites": {"Sn1": {"isomer_shift_mm_per_s": 1.86, "quadrupole_splitting_mm_per_s": 0.79, "Vzz_1e21_V_per_m2": -8.73, "asymmetry": 0.75, "Vzz_axis": "along b", "contact_hyperfine_field_T": null}, "Sn2": {"isomer_shift_mm_per_s": 1.81, "quadrupole_splitting_mm_per_s": -0.59, "Vzz_1e21_V_per_m2": 6.98, "asymmetry": 0.41, "Vzz_axis": "along b", "contact_hyperfine_field_T": null}}, "mean_isomer_shift_mm_per_s": 1.83}, "structure": {"cell": {"a": 12.741, "b": 4.586, "c": 12.481}, "sites": [["La", "4c", 0.0529, 0.25, 0.1254], ["La", "4c", 0.2137, 0.25, 0.8026], ["La", "4c", 0.3759, 0.25, 0.0619], ["Cu", "4c", 0.1288, 0.25, 0.3711], ["Sn", "4c", 0.3055, 0.25, 0.4977], ["Sn", "4c", 0.476, 0.25, 0.8181]], "relaxed_in": "r²SCAN", "starting_structure": "a calculated one from the Alexandria database"}, "ground_state": {"method": "r²SCAN", "program": "dft", "energy_above_hull_meV_per_atom": 25, "magnetic_order": "ferromagnetic"}, "notes_on_the_results": {"notes": ["At Sn1 the calculation gives a contact hyperfine field of −1.9 T, counted as positive along the crystal's net spin moment.", "At Sn2 the calculation gives a contact hyperfine field of −6.5 T, counted as positive along the crystal's net spin moment.", "By Löwdin's projections, Sn1's valence shell holds 1.40 s and 3.25 p electrons, of which the p orbital along the axis of Vzz holds 1.10 electrons, and the two across it 1.07 each on average; Sn2's valence shell holds 1.38 s and 3.30 p electrons, of which the p orbital along the axis of Vzz holds 1.07 electrons, and the two across it 1.12 each on average. These counts move charge from anions to cations, so they compare only between sites with like neighbours, and to about 0.03 electron. In our tests an imbalance of under 0.2 electron followed the gradient poorly. In a few test crystals an s electron was worth about +3.6 mm/s of shift, and a p electron −0.4."]}, "run_times": {"this_property": ["r²SCAN single point with electric field gradients, 2 runs (24 atoms, spin-polarised): 3.8 min (126 k-points) and 9.8 min (264 k-points) on 16 vCPUs (Intel Xeon).", "r²SCAN single point (24 atoms, 126 k-points, spin-polarised): 5.6 min on 16 vCPUs (Intel Xeon).", "Together these used 5.1 vCPU-hours."]}}